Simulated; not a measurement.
{"formula": "Cs2Mn3Te4", "space_group": "Ibam", "property": "effective masses", "method": {"name": "r²SCAN+rVV10 without spin–orbit coupling or phonons, as the bare bands' conductivity masses, averaged over each edge's carriers at 300 K", "program": "The DFT code and BoltzTraP2 26.3.1", "known_error": "We have no test on magnets, whose masses depend strongly on the functional."}, "notes": ["A carrier's mass is the harmonic mean over directions.", "The distance to the next band is the least at one k-point, among the states within 0.1 eV of the edge.", "Spin–orbit coupling on its heavy atoms can change the masses markedly.", "The moments are held in their order, which a real crystal may have lost at 300 K. Another order, even of nearly the same energy, can halve or double a heavy mass.", "Coordinates of k are in the reciprocal axes of the conventional cell.", "The remaining notes are on the crystal's structure and ground state.", "Without a U, the gap in r²SCAN+rVV10 of a compound with moments on an open d shell can be several times too narrow.", "With spin–orbit coupling a gap in r²SCAN+rVV10 is usually too narrow, so it needn't be nearer the real one than the gap without.", "r²SCAN+rVV10 can choose the wrong magnetic order, or give one to a crystal that really has none."], "caution": "Some of these results are doubtful; see the notes after them.", "structure": {"cell": {"a": 6.39, "b": 12.702, "c": 15.402}, "sites": [["Cs", "8j", 0.2381, 0.3772, 0], ["Mn", "4a", 0, 0, 0.25], ["Mn", "8g", 0, 0.2552, 0.25], ["Te", "16k", 0.2376, 0.1286, 0.148]], "relaxed_in": "r²SCAN+rVV10", "starting_structure": "a measured one from the Crystallography Open Database"}, "values": {"electron_mass_mₑ": 3.0, "electron_masses_by_direction_mₑ": {"along a": 1.7, "along c": 4.5, "along b": 5.0}, "electron_density_of_states_mass_mₑ": 3.8, "effective_density_of_conduction_states_at_300_K_per_cm3": 1.9e+20, "conduction_bottom_at": "Γ", "distance_to_the_next_conduction_band_of_its_spin_eV": 0.01, "hole_mass_mₑ": 2.9, "hole_masses_by_direction_mₑ": {"along c": 2.6, "along a": 2.9, "along b": 3.2}, "hole_density_of_states_mass_mₑ": 4.4, "effective_density_of_valence_states_at_300_K_per_cm3": 2.3e+20, "valence_top_at": "Γ", "distance_to_the_next_valence_band_of_its_spin_eV": 0.01}, "ground_state": {"method": "r²SCAN+rVV10", "program": "dft", "energy_above_hull_meV_per_atom": 0, "magnetic_order": "antiferromagnetic"}, "notes_on_the_results": {"notes": ["HSE06 puts the conduction bottom at zone-boundary point k = (0, 0, 1), so the electrons' masses may differ from these.", "HSE06 puts the valence top near k = (0, 0.24, 0), so the holes' masses may differ from these."]}, "run_times": {"this_property": ["r²SCAN+rVV10 single point with band energies, 6 runs (18 atoms, 72 k-points, spin-polarised): from 31 s (bands at 2 k-points) to 4.3 min (bands at 320 k-points) on 16 vCPUs (AMD EPYC), summing to 15 min.", "BoltzTraP2, band interpolation and Boltzmann transport (18 atoms, 18 bands, 265 irreducible k-points): 7 s on 4 vCPUs (Intel Xeon).", "Together these used 4.0 vCPU-hours."]}}